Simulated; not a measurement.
{"formula": "ZrNi4Au", "space_group": "F-43m", "property": "magnetic moments under pressure", "method": {"name": "r²SCAN, from cells of slightly less and more volume with the shape and atoms relaxed, at 0 K", "program": "dft", "known_error": "In our tests of r²SCAN on three strongly magnetic metals, the net moment's fall with pressure was within 12% of the measured one in two of them, but three times too small in YFe₂, and in 29 crystals whose d ln m/d ln V was 1 or more, another meta-GGA found no magnetic order in half, and typically differed by a factor of two in the rest."}, "notes": ["The values leave out spin–orbit coupling."], "caution": "The crystal's structure or ground state is in some doubt; see the notes after the results.", "structure": {"cell": {"a": 6.779}, "sites": [["Zr", "4a", 0, 0, 0], ["Ni", "16e", 0.6244, 0.6244, 0.6244], ["Au", "4c", 0.25, 0.25, 0.25]], "relaxed_in": "r²SCAN", "starting_structure": "a calculated one, made by putting other elements into a structure from the Materials Project or the Crystallography Open Database and relaxing it with the learned potential PET-OMat"}, "values": {"log_moment_slope_with_log_volume": 4.99, "hydrostatic_bulk_modulus_GPa": 200}, "ground_state": {"method": "r²SCAN", "program": "dft", "energy_above_hull_meV_per_atom": 0, "magnetic_order": "ferromagnetic", "kind_of_order_is_decided_in_this_method": false}, "notes_on_the_results": {"notes": ["With 2% less and more volume (steps of 0.02 in ln V), and the shape and atoms relaxed, in the same magnetic order, the pressure changes by +4.19 and −3.83 GPa, which is a bulk modulus of 200 GPa.", "The integral of the spin density's size, which is 0.18 μB per atom, changes by −11.90% when squeezed and by +8.05% when stretched, so d ln m/d ln V is 4.99. The net moment changes by −0.066 and +0.040 μB per formula unit.", "The remaining notes are on the crystal's structure and ground state.", "The magnetic order is undecided, since the lowest states are too close to rank with confidence. DFT often gives a metal weak moments that the real one lacks, so this one's may not be real."]}, "run_times": {"this_property": ["r²SCAN relaxation in a fixed cell, 3 runs (6 atoms, 11×11×11 k-mesh, spin-polarised): from 11 s (1 step) to 13 s (3 steps) on 16 vCPUs (AMD EPYC), summing to 36 s."]}}